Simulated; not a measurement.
{"formula": "Tl3Sr2USe6", "space_group": "C2/m", "property": "orbital make-up of the electronic states", "method": {"name": "r²SCAN+rVV10, with Löwdin's projections of the states", "program": "our DFT code", "known_error": "In our tests on 61 crystals, our DFT code and VASP agreed within 0.05 eV on a centre and 1 point on a share nine times in ten, but another choice of orbitals often changes a share by 10 to 60% of itself, and typically moves a centre by 0.1 eV, or by 0.3 for an early metal's d and 0.7 for a metal's p."}, "notes": ["Our DFT code projects the states on free atoms' orbitals, made orthogonal by Löwdin's method, and our own script averages over energy, so counts and shares are approximate.", "A shell's centre is the mean energy of the middle 80% of its filled states, over all its element's atoms, and its marks are the means around their 10% and 90% points. Its count includes its share of the bonds, so a formally empty shell has one too.", "Energies are from the valence-band top, and states are counted down to −12 eV, or −17 for Tl 6s, Tl 6p, U 6d and Se 4p. A shell may have gaps between its marks, so its centre is a mean and needn't be a level. Weight in a distant band can pull a mark far out, and the centre too.", "In reality the 5f states of U are much changed by spin–orbit coupling and by correlation, which are left out, so their figures are only a rough guide.", "The shares of the highest filled and the lowest empty state are means over any states that are degenerate with them. Those within 0.3 eV can differ, since a flatter band nearby can outweigh that state.", "The rest of the states lies in shells that aren't named, such as most elements' outer s, or in no orbital, as between the atoms. Most metals' empty p shells aren't projected on, so their neighbours' counts and shares take in part of that weight.", "The empty d shell of Sr is projected on for the shares, and not for the counts.", "The d shells of Sr and U are wide enough to take in part of the neighbours' states, so their weight in the filled states can be too high.", "These states are calculated without spin–orbit coupling, which would split Se 4p and Tl 6p.", "The remaining notes are on the crystal's structure and ground state.", "A partly filled 5f shell has several states in r²SCAN, and a calculation can end in one that is up to 0.1 eV per atom above the lowest, with another gap and another ranking of the magnetic orders.", "The ground state's moments on uranium are the spins alone, without the orbital moments that spin–orbit coupling brings. The real moments on uranium, and their order, may be quite different, or they may vanish.", "r²SCAN puts the filled 5f levels of uranium too high and the empty ones too low, so the real gap may be much wider than r²SCAN's.", "r²SCAN+rVV10 can choose the wrong magnetic order, or give one to a crystal that really has none."], "values": {"filled_shells": {"Tl 6s": {"electrons_per_atom": 1.9, "centre_eV": -4.14, "lower_mark_eV": -5.3, "upper_mark_eV": -0.6}, "Tl 6p": {"electrons_per_atom": 1.0, "centre_eV": null, "lower_mark_eV": null, "upper_mark_eV": -1.2}, "U 6d": {"electrons_per_atom": 2.7, "centre_eV": null, "lower_mark_eV": null, "upper_mark_eV": -1.1}, "U 5f": {"electrons_per_atom": 2.8, "centre_eV": -0.67, "lower_mark_eV": -1.7, "upper_mark_eV": -0.2}, "Se 4p": {"electrons_per_atom": 4.7, "centre_eV": -1.69, "lower_mark_eV": -3.4, "upper_mark_eV": -0.7}}, "shares_within_0.3_eV_of_the_valence_band_top_percent": {"U 5f": 68, "Se 4p": 22, "Tl 6s": 7, "Sr 4d": 1, "U 6d": 1, "Tl 6p": 1, "the rest": 1}, "shares_within_0.3_eV_of_the_conduction_band_bottom_percent": {"U 5f": 66, "Se 4p": 22, "Tl 6p": 4, "Sr 4d": 4, "Tl 6s": 1, "the rest": 3}, "shares_of_the_highest_filled_state_percent": {"Se 4p": 42, "U 5f": 39, "Tl 6s": 15, "Tl 6p": 1, "the rest": 2}, "shares_of_the_lowest_empty_state_percent": {"U 5f": 70, "Se 4p": 14, "Tl 6p": 6, "Sr 4d": 4, "the rest": 4}}, "structure": {"cell": {"a": 7.541, "b": 12.972, "c": 7.931, "beta": 108.09}, "sites": [["Tl", "2a", 0, 0, 0], ["Tl", "4g", 0, 0.3299, 0], ["Sr", "4h", 0, 0.1656, 0.5], ["U", "2d", 0, 0.5, 0.5], ["Se", "4i", 0.2734, 0, 0.721], ["Se", "8j", 0.2205, 0.35, 0.7107]], "relaxed_in": "r²SCAN+rVV10", "starting_structure": "a calculated one from the Alexandria database"}, "ground_state": {"method": "r²SCAN+rVV10", "program": "our DFT code", "energy_above_hull_meV_per_atom": 0, "magnetic_order": "antiferromagnetic"}, "notes_on_the_results": {"notes": ["Part of Tl 6p lies far down, among the s bands, which pull its lower mark down to −11.9 eV, and can pull its centre too, which comes out at −3.70 eV, so neither is given as a value.", "Part of U 6d lies far down, among the s bands, which pull its lower mark down to −12.0 eV, and can pull its centre too, which comes out at −3.72 eV, so neither is given as a value."]}, "run_times": {"this_property": ["Our DFT code, r²SCAN+rVV10 single point with density of states, 2 runs (24 atoms, 48 k-points, 320-point k-mesh for the density of states, spin-polarised): 5.6 to 7.1 min each on 16 vCPUs.", "Of these, the runs added for the analysis of the shells (methods run: r²SCAN+rVV10) used 1.9 vCPU-hours.", "Of these, the runs added for the analysis of the band edges (methods run: r²SCAN+rVV10) used 90 vCPU-minutes.", "A calculation may also rest on runs that weren't added for it."]}}